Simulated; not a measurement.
{"material": "amorphous La₀.₇Y₀.₃O₁.₂₉N₀.₁₄ on SiGe₃", "family": "amorphous insulators on silicon, germanium and other cubic channels", "design": {"channel": "SiGe3", "host": "La", "guest": "Y", "share": 0.3, "nitrogen": 0.1}, "what": "one cell of amorphous La₀.₇Y₀.₃O₁.₂₉N₀.₁₄", "formula": "La28Y12N6O51", "method": "Quenched from the melt with the learned potential PET-MAD, which also gave the vibrations, and relaxed with its cell in r²SCAN (our DFT code). The gap with vibrations is from one snapshot, so its difference from the gap at rest is noisy. A gap is at Γ. It passes over one filled level for every 20 anions, and up to as many empty ones that are spread over fewer than ten atoms. The optical permittivity is from r²SCAN in VASP.", "check_against_measurements": {"summary": "This method failed its check, against internal photoemission from one group on 12 channels and photoemission from seven groups on silicon. Between channels, a change in the insulator's conduction edge over the channel's valence edge was 0.68 eV off (root mean square), where 0.5 was allowed and predicting no change gives 0.70. A change of insulator was 0.69 eV off for electrons, against 0.64, and 0.87 for holes, against 0.92. Without silica, both were about twice as far off as predicting no change. Against internal photoemission, the conduction edges of insulators other than silica lay 0.5 eV too low on silicon, on average, and 0.5 eV too high on germanium. Barriers for holes were 0.7 eV too high on average, and Al₂O₃'s and HfO₂'s on silicon 0.9 to 2.3 eV too high. Nine of the alloy channels weren't compared, SiGe among them. The channel's gap, which the barrier for electrons subtracts, is unchecked, as are the density, the permittivity and the bonds.", "properties": {}}, "caveats": ["By our own rule, a cell is partly crystallised if its cations' strongest Bragg peak is over half a perfect crystal's. Glassy ones have 0.15 to 0.4 of it, and some lie between.", "The hybrid's gaps of these glasses can miss those of real films by about 2 eV either way. Silica's is 9.9 eV against a measured 8.9 (Afanas'ev and Stesmans, 2000)."], "quench_ps": 13.8, "partly_crystallised": false, "density_g_cm3": 5.454, "optical_permittivity_zz": 4.22, "gap_ev": {"r2scan": 2.504, "hse06": 3.257, "dielectric_dependent_pbe0": 3.884, "dielectric_dependent_pbe0_with_vibrations": 3.8}, "cations": {"La": {"anions_around": 5.893, "median_bond_angstrom": 2.453}, "Y": {"anions_around": 5.583, "median_bond_angstrom": 2.273}}, "largest_force_left_ev_angstrom": 0.041, "structure_from_learned_potential": {"lattice_angstrom": [[12.078, 0.0, 0.0], [0.0, 12.078, 0.0], [0.0, 0.0, 12.078]], "sites_fractional": [["O", 0.347, 0.2924, 0.5717], ["La", 0.9103, 0.7494, 0.7349], ["O", 0.1228, 0.0308, 0.4051], ["Y", 0.3517, 0.5223, 0.1109], ["La", 0.1092, 0.0442, 0.022], ["O", 0.6704, 0.9746, 0.8626], ["O", 0.2272, 0.1399, 0.1456], ["Y", 0.329, 0.8294, 0.0517], ["O", 0.3857, 0.8742, 0.3848], ["O", 0.6312, 0.6986, 0.3701], ["O", 0.4727, 0.8309, 0.9228], ["O", 0.9395, 0.8095, 0.1176], ["N", 0.0737, 0.6307, 0.2674], ["O", 0.7, 0.268, 0.8953], ["La", 0.2676, 0.5961, 0.8585], ["La", 0.3347, 0.225, 0.0216], ["O", 0.9287, 0.3075, 0.9056], ["O", 0.4736, 0.1141, 0.9514], ["La", 0.2635, 0.7158, 0.3104], ["Y", 0.822, 0.1986, 0.0168], ["N", 0.1871, 0.8587, 0.1886], ["O", 0.2365, 0.9237, 0.9286], ["La", 0.0273, 0.4058, 0.5959], ["La", 0.9991, 0.1609, 0.7743], ["La", 0.4835, 0.0239, 0.5123], ["O", 0.8306, 0.9059, 0.3143], ["O", 0.6978, 0.5646, 0.1708], ["Y", 0.5593, 0.9712, 0.0226], ["O", 0.6132, 0.9772, 0.3841], ["O", 0.6011, 0.1896, 0.594], ["O", 0.8766, 0.2844, 0.6717], ["O", 0.9394, 0.3608, 0.4117], ["La", 0.5506, 0.3852, 0.9649], ["La", 0.7353, 0.6077, 0.5299], ["O", 0.4675, 0.3, 0.8091], ["Y", 0.3286, 0.9112, 0.7722], ["La", 0.5083, 0.3913, 0.632], ["O", 0.4663, 0.5611, 0.9779], ["O", 0.9218, 0.599, 0.6176], ["La", 0.3692, 0.33, 0.3683], ["Y", 0.5348, 0.8357, 0.2801], ["O", 0.1839, 0.2843, 0.3792], ["N", 0.1627, 0.2033, 0.9079], ["O", 0.7707, 0.7581, 0.8752], ["O", 0.4948, 0.963, 0.7004], ["La", 0.7945, 0.7293, 0.2409], ["Y", 0.0164, 0.9055, 0.2682], ["O", 0.0563, 0.5719, 0.9561], ["N", 0.6642, 0.8302, 0.1241], ["O", 0.8111, 0.2506, 0.1927], ["La", 0.8341, 0.9308, 0.5075], ["La", 0.5841, 0.1379, 0.7897], ["Y", 0.1305, 0.9007, 0.5435], ["O", 0.263, 0.0038, 0.6215], ["N", 0.119, 0.244, 0.652], ["Y", 0.1196, 0.452, 0.3111], ["O", 0.684, 0.4159, 0.3861], ["La", 0.8312, 0.432, 0.2579], ["La", 0.2922, 0.0134, 0.2764], ["O", 0.9283, 0.0634, 0.9385], ["La", 0.2654, 0.3213, 0.7601], ["O", 0.8447, 0.1226, 0.4256], ["La", 0.008, 0.1977, 0.3107], ["La", 0.0769, 0.3856, 0.9962], ["O", 0.4387, 0.6803, 0.2068], ["La", 0.621, 0.6666, 0.0113], ["La", 0.741, 0.0657, 0.264], ["Y", 0.0147, 0.6563, 0.4468], ["La", 0.8195, 0.9076, 0.9964], ["La", 0.802, 0.4152, 0.8044], ["La", 0.286, 0.5905, 0.5828], ["O", 0.9744, 0.0592, 0.1824], ["O", 0.9834, 0.9142, 0.6565], ["O", 0.2915, 0.4942, 0.2814], ["O", 0.1331, 0.5164, 0.4817], ["La", 0.5511, 0.5405, 0.3078], ["O", 0.1877, 0.7383, 0.4905], ["O", 0.0259, 0.3624, 0.1823], ["La", 0.6176, 0.826, 0.7641], ["O", 0.9885, 0.8351, 0.4404], ["N", 0.7569, 0.7871, 0.6251], ["O", 0.3918, 0.5112, 0.7242], ["O", 0.6858, 0.5045, 0.9183], ["La", 0.7619, 0.278, 0.515], ["O", 0.1678, 0.4882, 0.7201], ["O", 0.7155, 0.0631, 0.0722], ["O", 0.851, 0.6038, 0.3834], ["O", 0.2731, 0.4184, 0.9752], ["Y", 0.0763, 0.6907, 0.0942], ["O", 0.4353, 0.942, 0.1544], ["O", 0.3757, 0.1368, 0.4041], ["Y", 0.2205, 0.1638, 0.525], ["O", 0.4495, 0.3669, 0.1474], ["O", 0.2829, 0.7445, 0.7282], ["O", 0.2534, 0.6662, 0.0453], ["O", 0.6983, 0.4456, 0.639], ["O", 0.4424, 0.4955, 0.4723]]}, "structure_after_r2scan": {"lattice_angstrom": [[12.359, 0.045, 0.257], [0.045, 12.014, 0.03], [0.257, 0.03, 12.014]], "sites_fractional": [["O", 0.3621, 0.2583, 0.5817], ["La", 0.9036, 0.7478, 0.7368], ["O", 0.1215, 0.034, 0.4064], ["Y", 0.3554, 0.5227, 0.1055], ["La", 0.1123, 0.0417, 0.0208], ["O", 0.6716, 0.977, 0.8628], ["O", 0.2247, 0.1356, 0.1437], ["Y", 0.3366, 0.8299, 0.0446], ["O", 0.369, 0.8555, 0.3722], ["O", 0.6247, 0.7011, 0.3771], ["O", 0.4935, 0.8232, 0.936], ["O", 0.9412, 0.8124, 0.1148], ["N", 0.0667, 0.6338, 0.2666], ["O", 0.7057, 0.2617, 0.892], ["La", 0.2562, 0.5944, 0.856], ["La", 0.3321, 0.2249, 0.0205], ["O", 0.9313, 0.3117, 0.9047], ["O", 0.4858, 0.1246, 0.9658], ["La", 0.2609, 0.7111, 0.3041], ["Y", 0.824, 0.2, 0.0157], ["N", 0.1844, 0.8589, 0.1821], ["O", 0.2491, 0.9239, 0.9223], ["La", 0.0298, 0.406, 0.5989], ["La", 0.0009, 0.1593, 0.7728], ["La", 0.4845, 0.061, 0.5174], ["O", 0.8305, 0.9079, 0.3237], ["O", 0.7038, 0.5652, 0.1794], ["Y", 0.5652, 0.9729, 0.0298], ["O", 0.5927, 0.991, 0.3742], ["O", 0.6064, 0.1913, 0.5918], ["O", 0.8799, 0.2813, 0.6699], ["O", 0.9397, 0.3642, 0.4113], ["La", 0.557, 0.3763, 0.9685], ["La", 0.7349, 0.6087, 0.5353], ["O", 0.4722, 0.3018, 0.8098], ["Y", 0.3242, 0.9118, 0.755], ["La", 0.5057, 0.387, 0.6248], ["O", 0.4792, 0.551, 0.9787], ["O", 0.9131, 0.5893, 0.6266], ["La", 0.3624, 0.3328, 0.3478], ["Y", 0.5286, 0.8368, 0.2854], ["O", 0.1798, 0.2878, 0.3807], ["N", 0.1652, 0.2024, 0.9089], ["O", 0.7648, 0.7555, 0.8791], ["O", 0.4906, 0.9697, 0.7008], ["La", 0.7915, 0.7341, 0.247], ["Y", 0.0141, 0.9029, 0.266], ["O", 0.0724, 0.5787, 0.954], ["N", 0.6689, 0.8339, 0.1303], ["O", 0.8018, 0.255, 0.1908], ["La", 0.8438, 0.9401, 0.5167], ["La", 0.5864, 0.1408, 0.7937], ["Y", 0.1276, 0.9007, 0.541], ["O", 0.2587, 0.0011, 0.6135], ["N", 0.1229, 0.245, 0.6519], ["Y", 0.1108, 0.4527, 0.3082], ["O", 0.6871, 0.4229, 0.3962], ["La", 0.8308, 0.4321, 0.2587], ["La", 0.2905, 0.0083, 0.2751], ["O", 0.9325, 0.0625, 0.9407], ["La", 0.2662, 0.3164, 0.7565], ["O", 0.8453, 0.1258, 0.4259], ["La", 0.0117, 0.1958, 0.3139], ["La", 0.0776, 0.3857, 0.9923], ["O", 0.4453, 0.6727, 0.2049], ["La", 0.6244, 0.6637, 0.0172], ["La", 0.7415, 0.0656, 0.2673], ["Y", 0.0109, 0.6576, 0.4476], ["La", 0.8196, 0.9071, 0.9956], ["La", 0.803, 0.417, 0.8027], ["La", 0.28, 0.5878, 0.5761], ["O", 0.9779, 0.0602, 0.1858], ["O", 0.9835, 0.9205, 0.6601], ["O", 0.2779, 0.4945, 0.2717], ["O", 0.1283, 0.5179, 0.4786], ["La", 0.5553, 0.5427, 0.3112], ["O", 0.1783, 0.7363, 0.4885], ["O", 0.0249, 0.3601, 0.1792], ["La", 0.6161, 0.8314, 0.7678], ["O", 0.9893, 0.8382, 0.4425], ["N", 0.7619, 0.7907, 0.6287], ["O", 0.3791, 0.5027, 0.7128], ["O", 0.6953, 0.4963, 0.9336], ["La", 0.7693, 0.2841, 0.5182], ["O", 0.1625, 0.4851, 0.7203], ["O", 0.7202, 0.0635, 0.0737], ["O", 0.8497, 0.6093, 0.389], ["O", 0.2719, 0.4198, 0.975], ["Y", 0.0816, 0.6973, 0.0942], ["O", 0.4341, 0.9373, 0.153], ["O", 0.3712, 0.1411, 0.3885], ["Y", 0.2209, 0.1635, 0.5203], ["O", 0.4409, 0.3613, 0.1527], ["O", 0.2846, 0.7415, 0.7221], ["O", 0.2597, 0.6674, 0.0463], ["O", 0.6915, 0.4438, 0.6461], ["O", 0.4301, 0.4843, 0.4649]]}, "run_times": ["r²SCAN and HSE06 on the channel's crystal in our DFT code (8 atoms): 227 s on 16 vCPUs (AMD EPYC).", "melt, quench and vibrations of the glass with PET-MAD, 6 runs (97 atoms): 717 to 2,381 s each on 4 vCPUs (AMD EPYC, Intel Xeon).", "r²SCAN relaxation of the glass in our DFT code, 6 runs (97 atoms): 294 to 892 s each on 16 vCPUs (AMD EPYC, Intel Xeon).", "levels of the glass in our DFT code, once with HSE06 and twice with dielectric-dependent PBE0, 6 runs (97 atoms): 298 to 905 s each on 16 vCPUs (AMD EPYC, Intel Xeon).", "melt and quench of the insulator on the channel with PET-MAD, 10 runs (215 atoms): 1,024 to 1,356 s each on 16 vCPUs (AMD EPYC).", "r²SCAN relaxation of the stack in our DFT code, 10 runs (215 atoms): 287 to 851 s each on 16 vCPUs (AMD EPYC, Intel Xeon)."]}